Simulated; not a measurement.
{"formula": "Ir", "space_group": "Fm-3m", "property": "dilute substitutional solute", "of": {"solute": "Ca"}, "method": {"name": "r²SCAN supercell, relaxed in a fixed cell and corrected for its strain", "program": "dft", "known_error": "In pure non-magnetic metals, plain r²SCAN missed 22 measured heats of solution by 0.13 eV on average and up to 0.5, 32 changes of volume by 0.6 Å³ and up to 3.8, with transition metals' the worst, and 18 bindings with a vacancy by 0.07 eV and up to 0.2, and all three heats at saturation were 0.3 to 0.7 eV too high."}, "notes": ["One atom of Ca took the place of one of Ir in a supercell of 48 atoms that repeats every 9.4 Å, and the atoms were relaxed in the fixed cell.", "No site between the atoms was calculated. Each relaxation kept its starting symmetry, so a lower form with less would have been missed. Zero-point motion and the entropy of vibrations are left out.", "The values leave out spin–orbit coupling."], "caution": "The crystal's structure or ground state is in some doubt; see the notes after the results.", "values": {"replaces": "Ir", "heat_of_solution_from_its_element_eV": 0.66, "heat_of_solution_at_saturation_eV": 2.29, "change_of_volume_Å3_per_solute_atom": 5.7, "strongest_binding_with_a_neighbouring_vacancy_eV": 0.18}, "structure": {"cell": {"a": 3.844}, "sites": [["Ir", "4a", 0, 0, 0]], "relaxed_in": "r²SCAN", "starting_structure": "a measured one from the Crystallography Open Database"}, "ground_state": {"method": "r²SCAN", "program": "dft", "energy_above_hull_meV_per_atom": 0, "magnetic_order": "none"}, "notes_on_the_results": {"notes": ["Its heat of solution is 0.66 eV, counted from fcc Ca (space group Fm-3m). At saturation the heat is 2.29 eV, with a chemical potential, counted from the element at 0 K, of −1.63 eV for Ca, in equilibrium with solid CaIr₂ (structure by analogy). That heat depends on how stable solid CaIr₂ really is, for which only a predicted structure was used. The higher that is, the less dissolves.", "Relaxing moves the nearest atoms: 12 Ir by 0.05 Å outwards on average. By the cell's stress and the host's bulk modulus, each atom of Ca would swell the crystal by 5.7 Å³, or 40% of a mean atom's volume. For the fixed cell's strain, 0.04 eV has been taken off its energy there. No moment was put on the solute.", "Its binding energy with a vacancy of Ir at 2.72 Å is 0.18 eV, so they attract. There the Ca moves 0.31 Å towards the empty site. That is counted from the solute and the vacancy in cells of their own, with every cell corrected for its strain.", "The remaining notes are on the crystal's structure and ground state.", "Learned potentials relaxed some other structures of this formula and put them higher, and DFT didn't calculate them, so one may still be lower."]}, "run_times": {"this_property": ["Choice of a supercell: 4 s on 16 vCPUs (AMD EPYC).", "r²SCAN single point, 3 runs (1 atom, 10,368 k-points): 27 to 28 s each on 4 vCPUs (AMD EPYC), summing to 82 s.", "r²SCAN single point, 6 runs: from 52 s (47 atoms, 3×3×3 k-mesh, spin-polarised) to 5.2 min (47 atoms, 6×6×6 k-mesh) on 16 vCPUs (AMD EPYC), summing to 16 min.", "r²SCAN relaxation in a fixed cell, 6 runs (3×3×3 k-mesh): from 30 s to 98 s (both of those: 47 atoms, 5 steps) on 16 vCPUs (AMD EPYC), summing to 4.7 min.", "Together these used 5.7 vCPU-hours.", "Its runs, timed or not, include those on the perfect crystal, but not any shared ones behind its elements' energies and its competing phases."]}}